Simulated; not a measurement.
{"formula": "SnGeO4", "space_group": "I4_1md", "property": "point defect", "of": {"defect": "Sb on Ge's site"}, "method": {"name": "HSE06 supercell at one k-point, with the atoms held where r²SCAN left them after a search in PBEsol, and corrected for its size", "program": "VASP 6.6.1, with our DFT code for the band gap and the permittivities, and pydefect 0.10.1 for the correction"}, "notes": ["Charges from +1 to −1 were calculated, in a supercell of 96 atoms whose images lie 11.0 Å apart. There, at one mean-value k-point, away from Γ, VASP relaxed ten defect structures with PBEsol, and then, with r²SCAN, the best at each charge that the defect held. A relaxation stops, often at its first step in the second functional, once it is predicted to gain under 4 meV more in the first or 8 meV in the second, and that gain is counted. One that runs out of steps may have up to 50 meV left. The size correction (after Kumagai and Oba) uses a static permittivity of 10.1 to 17.8 by axis.", "Only the nearest neighbours are listed, so longer bonds may be left out.", "The remaining notes are on the crystal's structure and ground state.", "The gap of an oxide of Zn, Cd, In or tetravalent Sn in r²SCAN is often half the real one."], "caution": "Some of these results are doubtful; see the notes after them.", "structure": {"cell": {"a": 6.506, "c": 6.074}, "sites": [["Sn", "4a", 0, 0, 0], ["Ge", "4a", 0, 0, 0.497], ["O", "8b", 0, 0.1902, 0.2671], ["O", "8b", 0, 0.1944, 0.7327]], "relaxed_in": "r²SCAN", "starting_structure": "a calculated one from the Alexandria database"}, "values": {"host_band_gap_eV": 3.06, "stable_charges": [1, 0], "transition_levels": [{"charges": "+1/0", "above_valence_band_eV": 3.04, "below_conduction_band_eV": 0.01, "kind": "shallow donor"}]}, "ground_state": {"method": "r²SCAN", "program": "our DFT code", "energy_above_hull_meV_per_atom": 50, "magnetic_order": "none"}, "notes_on_the_results": {"notes": ["VASP then ran HSE06 on two of the defect's structures and on the perfect cell, with the atoms held. Those are the states that were stable in r²SCAN or might become so, and the hybrid hasn't tested any other charge. The valence-band top is the perfect cell's highest level, moved by r²SCAN's step from its k-point to the true top, and the gap of 3.1 eV is HSE06's by our DFT code. These values leave out spin–orbit coupling, which hardly changes the ground state's gap.", "As the Fermi level rises through the gap, the defect's charge goes from +1 to 0. (+1/0) is shallow: no deeper state of its electron was found, and a hydrogen-like model with a calculated band mass of 0.24 free-electron masses binds it by roughly 0.015 eV. No negative state was found to be stable in the gap.", "Counting from the valence-band top, the study from r²SCAN's energies, in the same gap, has (+1/0) shallow, about 0.015 eV from the conduction-band bottom by a hydrogen-like model.", "At a charge of +1, it has 6 O at 1.95 to 2.02 Å, where Ge had 6 O at 1.87 to 1.99 Å.", "In HSE06 some of the charge is in a band at a charge of 0, so that state is left out.", "At a charge of −1 the extra electrons spread widely from each of the search's usual starting structures that settled in PBEsol, whose conduction band lies too low. So four distorted starting structures were relaxed again at a k-point where that band lies 0.91 eV higher. None gave a settled structure with those electrons localised in the gap. A DX centre isn't ruled out.", "These further numbers aren't settled. A state at a charge of 0 isn't counted, since some of the charge is in a band. If it is counted, then by HSE06's own states, at +1 and 0, (+1/0) lies 0.67 eV inside the conduction band. The energy of so spread an electron depends on the cell. At its one k-point, the perfect crystal's lowest empty level lies 1.02 eV above the conduction-band bottom, and the electron gains up to 0.13 eV by exchange with itself.", "A shallow level's depth isn't the hybrid's own, since the model takes its mass and permittivity from the study in r²SCAN. HSE06 often makes so wide a gap too narrow, by a few tenths of an eV or, in the widest, by over 2 eV, so levels may lie further from one edge or both than is given, and one just inside the true gap may be missed."], "on_the_method": {"known_error": "Twenty donors' levels were 0.13 eV from measured ones on average, but the eight deeper than 0.1 eV were 0.3 off and the worst 1.2."}}, "run_times": {"this_property": ["Our DFT code, r²SCAN single point (12 atoms, 4×4×4 k-mesh): 8 s on 4 vCPUs (AMD EPYC).", "Our DFT code, HSE06 single point (12 atoms, 4×4×4 k-mesh): 16 s on 16 vCPUs (AMD EPYC).", "Our DFT code, r²SCAN single point with band energies (12 atoms, 192 k-points, bands at 4 k-points): 11 s on 4 vCPUs (AMD EPYC).", "Our DFT code, r²SCAN DFPT Γ-point phonons, permittivity and Born charges with their ground state (12 atoms, 5×5×5 k-mesh, further k-points of its own for the field's response): 35 s on 16 vCPUs (AMD EPYC).", "pydefect, finite-size charge corrections, 13 runs: 2 to 4 s each on 4 vCPUs (Intel Xeon), summing to 28 s.", "Its runs, timed or not, include those on the perfect crystal, and the semilocal search for the defect's structures."]}}